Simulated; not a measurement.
{"formula": "KI", "space_group": "Fm-3m", "property": "sound speeds, the Debye temperature, and rough estimates of the thermal conductivity", "method": {"name": "Christoffel's equation for sound, starting from the crystal as relaxed in revTPSS", "program": "VASP 6.6.1", "run_in": "revTPSS", "by_quantity": ["Debye temperature, longitudinal speed of sound, transverse speed of sound: revTPSS, from the elastic constants"], "in_general": "The elastic constants, from strained cells in the ground state's own method, give the speeds and the Debye temperature. Cahill's model gives the conductivity of a glass, and Slack's formula a rough one for the crystal, with no scattering calculated and the anharmonicity guessed from Poisson's ratio. In our test on 51 measured crystals, with r²SCAN's elastic constants, Slack's was typically off by a factor of 2.6, either way. The ground state's own program gives the stresses. Our own scripts fit the elastic constants to them, and apply the published formulas."}, "structure": {"cell": {"a": 7.163}, "sites": [["K", "4a", 0, 0, 0], ["I", "4b", 0.5, 0.5, 0.5]], "relaxed_in": "revTPSS", "starting_structure": "a measured one from the Crystallography Open Database"}, "values": {"longitudinal_sound_speed_of_a_polycrystal_in_km/s": 2.43, "shear_sound_speed_of_a_polycrystal_in_km/s": 1.37, "Debye_mean_of_the_sound_speeds_in_km/s": 1.48, "highest_sound_speed_in_any_direction_in_km/s": 2.85, "lowest_sound_speed_in_any_direction_in_km/s": 1.09, "acoustic_impedance_of_a_polycrystal_in_MRayl": 7.3, "Debye_temperature_from_the_elastic_constants_in_K": 123, "least_lattice_thermal_conductivity_at_300_K_by_Cahill's_model_in_W/(m_K)": 0.22, "lattice_thermal_conductivity_at_300_K_by_Slack's_formula_in_W/(m_K)": 1.5}, "notes_on_the_results": {"notes": ["Sound, from the elastic constants by VASP's revTPSS: in a polycrystal 2.43 km/s lengthwise and 1.37 in shear, from a bulk modulus of 10.2 GPa, a shear modulus of 5.6 GPa and a density of 3.00 g/cm³. Its acoustic impedance is 7.3 MRayl.", "The three waves' speeds in km/s are 2.85, 1.09 and 1.09 along a. Over all directions they range from 1.09 to 2.85.", "Debye temperature: 123 K, from a mean speed of 1.48 km/s, which is over the single crystal's directions and weights the slowest waves most.", "Cahill's model gives 0.22 W/(m K) at 300 K for the conductivity that its lattice would have as a glass, which is roughly the least that it could have.", "Slack's formula gives 1.5 W/(m K) at 300 K, for 2 atoms in the primitive cell and a Grüneisen parameter of 1.58, which is only guessed from Poisson's ratio, 0.27. No scattering of phonons was calculated."]}, "run_times": {"this_calculation": ["The learned potential PET-OMat, finite-difference Hessian to precondition DFT's relaxation, 2 runs (2 atoms): 1 s each on 4 vCPUs (AMD EPYC).", "VASP, revTPSS relaxation in a fixed cell for the elastic constants, 2 runs (2 atoms, 6×6×6 k-mesh, 1 step): 39 to 41 s each on 4 vCPUs (Intel Xeon).", "Together these used 5.5 vCPU-minutes."]}}